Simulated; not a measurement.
{"formula": "Na3AlAs2", "space_group": "Ibam", "property": "lattice thermal conductivity", "of": {"temperature_K": 600}, "method": {"name": "the phonons' Boltzmann equation with three-phonon, four-phonon and isotope scattering, and wave-like tunnelling between branches, on forces from r²SCAN", "program": "The DFT code, phono3py 4.13 and FourPhonon 1.3, with our own scripts for the force constants", "known_error": "In our tests near 300 K, some in PBEsol, crystals that were too anharmonic for this method or had imaginary modes came out at 0.3 to 4 times the measured value."}, "notes": ["The crystal is taken as perfectly ordered, and any mixing of its elements on one kind of site, as in a solid solution, would usually lower the conductivity, and greatly if their masses differ widely.", "An element's sites are numbered in the order in which the structure lists them.", "Wavevectors q are in the reciprocal axes of the conventional cell.", "The remaining notes are on the crystal's structure and ground state.", "The gap in r²SCAN is typically 20 to 30% too narrow, by our tests."], "caution": "Some of these results are doubtful; see the notes after them.", "values": {"conductivity_W_per_m_K": null}, "structure": {"cell": {"a": 6.903, "b": 13.597, "c": 6.158}, "sites": [["Na", "4a", 0, 0, 0.25], ["Na", "8j", 0.1899, 0.3114, 0], ["Al", "4b", 0.5, 0, 0.25], ["As", "8j", 0.2018, 0.6037, 0]], "relaxed_in": "r²SCAN", "starting_structure": "a calculated one from the Materials Project"}, "ground_state": {"method": "r²SCAN", "program": "dft", "energy_above_hull_meV_per_atom": 0, "magnetic_order": "none"}, "notes_on_the_results": {"notes": ["The conductivity isn't settled, since in displacements as large as thermal motion's at 600 K the cubic forces are 32.4% of the harmonic ones, and we trust force constants of the lattice at rest only up to 30%. The fitted force constants give no imaginary phonon.", "Its phonons' widths are on average 12.0% of their frequencies, where we trust this perturbation theory only up to 8%. Without four-phonon scattering, whose calculated rates are unsure once they are so high, the mean width would be 6.2%. The solution itself came to 0.74 W/(m K), as a mean over directions. That and the figures below may be far off, and count as no values. In our tests, crystals that were too anharmonic mostly came out at 0.4 to 0.9 times their measured conductivities, but CuI at 4 times. The force constants were fitted to the forces in 118 randomly displaced supercells, with Born charges found by perturbation theory with r²SCAN.", "By direction, the solution came to 0.67 W/(m K) along a, 0.66 along b and 0.89 along c.", "The heat capacity is 1.69 MJ/(m³ K). In displacements as large as classical thermal motion's, the cubic forces are 32% of the harmonic ones. The strongest bonds set that figure, which says little of a loosely held atom. Over all the modes, most of which carry little heat, the phonons' widths are on average 12.0% of their frequencies, and would be 6.2% without four-phonon scattering. Four-phonon collisions make 25% of the scattering of those that carry the heat.", "Half of the heat is carried by phonons below 47 cm⁻¹, and nine tenths below 273, in a spectrum that reaches 366. Half is carried by free paths of over 2.5 nm, in modes that hold 2.0% of the heat capacity. Half is carried by phonons that are faster than 2.1 km/s, and half by those that live longer than 1.5 ps. These medians follow whichever modes still carry the heat, so more scattering can raise them.", "By frequency, in steps of 50 cm⁻¹ from zero, the shares of the heat are 53, 15, 11, 6, 4, 4 and 6%, with 1% above 350. By branch, counted from the lowest at each wavevector, the first 6 carry 22, 20, 19, 0, 1 and 2%, and the other 30 together 36%.", "These are the 8 modes with the largest shares of the heat on this mesh of 810 wavevectors, each with its number of equivalent wavevectors, its frequency, speed and lifetime, and their joint share: branch 3 at q = (0, 1/5, 0), ×2, 21 cm⁻¹, 4.3 km/s, 18 ps, 3.8%; branch 3 at q = (1/9, 1/5, 0), ×4, 30 cm⁻¹, 4.0 km/s, 7.2 ps, 2.5%; branch 1 at q = (1/9, 0, 0), ×2, 14 cm⁻¹, 2.6 km/s, 22 ps, 2.0%; branch 2 at q = (0, 1/5, 1/9), ×4, 21 cm⁻¹, 2.6 km/s, 10 ps, 1.6%; branch 2 at q = (0, 0, 1/9), ×2, 16 cm⁻¹, 2.6 km/s, 16 ps, 1.6%; branch 2 at q = (0, 1/5, 0), ×2, 14 cm⁻¹, 2.7 km/s, 19 ps, 1.6%; branch 2 at q = (1/9, 0, 0), ×2, 15 cm⁻¹, 2.6 km/s, 17 ps, 1.6%; branch 3 at q = (1/9, 0, 0), ×2, 17 cm⁻¹, 3.2 km/s, 12 ps, 1.5%. The modes nearest Γ also stand for the longer waves that the mesh misses, so their shares, and those of the lowest frequencies, depend on the mesh. The four-phonon rates are sampled at random, so the lifetime and share of a mode that is scattered mostly that way can be far off.", "It would be 29% higher without four-phonon scattering, the same with one isotope of each element, and the same by relaxation times, which treat every collision as resisting the flow. Tunnelling between modes gives 34% of it, or 0.25 W/(m K), which is left out of the shares of the heat above. Our own correction for the longest sound waves, which phono3py's mesh samples poorly, gives 7% of the conductivity. In grains of 100 nm, whose walls scatter every phonon, it is 0.69 W/(m K), or 93% as much. That includes 0.25 W/(m K) of tunnelling, which was calculated again with the walls' scattering added to the modes' widths. Of the heat in those grains, tunnelling aside, half is carried below 53 cm⁻¹ and nine tenths below 282, and the lowest three branches carry 57%. With tunnelling, the conductivity within such a grain is 0.62 W/(m K) along a, 0.59 along b and 0.86 along c. Tunnelling isn't calculated again for the mean values without four-phonon scattering and with one isotope of each element, but is held at 0.25 W/(m K).", "By the fitted force constants, the lowest optical mode at Γ is 65 cm⁻¹, with 60% of its kinetic energy on Na (59% on Na2) and 34% on As; and the lowest mode of the waves that double the cell, at q = (1/2, 1/2, 0), is 34 cm⁻¹, with 54% of its kinetic energy on Na (33% on Na2 and 21% on Na1) and 46% on As. Under 40 cm⁻¹ the fit can be off by tens of cm⁻¹, and can hide a weak instability. A mode can be low because its atoms are heavy, so these shares needn't show which atom is held most loosely.", "At 600 K its phonons are strongly damped. Heat then also shifts their frequencies, which is left out, and can change the value by a third or more.", "A separate calculation of its harmonic spectrum, by frozen waves, found no imaginary mode at its own wavevectors."]}, "run_times": {"this_property": ["Drawing of randomly displaced supercells: 2 s on 4 vCPUs (AMD EPYC).", "r²SCAN single point, 42 runs: from 8 s (48 atoms, 2×2×2 k-mesh) to 30 s (60 atoms, 2×2×2 k-mesh) on 16 vCPUs (AMD EPYC), summing to 9.4 min.", "r²SCAN single point, 80 runs: from 11 s (48 atoms, 4 k-points) to 89 s (60 atoms, 9 k-points) on 4 vCPUs, summing to 44 min.", "r²SCAN DFPT permittivity and Born charges with their ground state (12 atoms, 48 k-points, 192-point k-mesh for the density and further k-points of its own for the field's response): 4.0 min on 4 vCPUs (Intel Xeon Platinum 8259CL).", "phono3py and FourPhonon, phonon Boltzmann transport with three-phonon scattering and randomly sampled four-phonon processes, after a fit of force constants to given forces (12 atoms, 810 three-phonon q-points): 5.3 min on 16 vCPUs (AMD EPYC).", "Together these used 7.1 vCPU-hours."]}}